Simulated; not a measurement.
{"subject": "Segregation of P in place of Si to the (112)[1-10] symmetric tilt boundary of MoSi2 (C11b)", "series": ["Guests in place of Si at the (112)[1-10] symmetric tilt boundary of MoSi2 (C11b), in which the guest changes", "P in place of Si at the grain boundaries of MoSi2 (C11b), in which the boundary changes"], "method": "Plane-wave PAW r²SCAN, at a cutoff of 450 eV, with no spin–orbit coupling, zero-point energy or entropy. The periodic cell has 168 sites and one guest for every 0.82 nm² of the boundary, 9.1 Å from its images. Its size is fixed, and its second boundary, whose atoms are held, is 14.1 Å away. The learned potential PET-MAD proposed forms at the boundary from 36 starts. r²SCAN relaxed 5 of those forms, mostly the likeliest to be lowest. The perfect crystal, in a cell of 81 sites, was searched likewise. Throughout, the perfect crystal included, the guest replaces one Si atom. It may prefer another sort of site, which isn't compared here. A guest beside a vacancy wasn't tried, and a large one may lie lower there. Relaxations ran to 0.015 eV/Å, looser than the program's default, on 5 k-points with a Gaussian smearing of 0.25 eV. Each energy is a single point on 24 k-points, at a smearing of 0.15 eV, with a search for lower electronic states, extrapolated to no smearing. In those the program solves a few k-points and interpolates to the rest, which isn't its default, and the search's trials take a coarser mesh. The other cells' meshes are about as dense. The other methods are such single points on r²SCAN's lowest structures, scaled to their own volume of MoSi2: PBEsol (300 eV, lengths × 0.9978) and RPBE (300 eV, lengths × 1.0101). Neighbours are an element's atoms up to 1.25 times as far as its nearest. A segregation energy is a form's energy less that of the guest's lowest form in the perfect crystal, so a negative one means that the boundary binds it. Whether the guest would dissolve or precipitate isn't tested.", "known_errors": "In our tests on 6 cases in conducting compounds, twice the area moved the lowest segregation energy by 0.03 eV on average (3% of the mean size, and at most 0.05 eV), and the change in the work of separation by 0.02 eV on average (2% of the mean size, and at most 0.03 eV). Harder searches on other potentials found a form over 0.05 eV lower, in the bulk or at the boundary, in 1 of 20 random cases, and on the faces in 1 of 20. The wider cells were of NiAl, RuAl and TiN, the searches were in those, ZrN and TaN, and neither had a silicide or an antisite. In MoSi2 and WSi2 a defect's energy can converge slowly with the cell's size. So a weak binding's sign may differ at a lower coverage. For Si sites at this twin the two cells' errors mostly cancel, so the perfect crystal's usual cell is kept. ", "lab_check": "Too few measurements could be compared to pass or fail our segregation energies in conducting compounds. Against the only one, a loosely measured free energy in NiAl, r²SCAN bound the guest too strongly, by 438% of the measured size.", "clean_boundary": {"method": "r²SCAN", "crystal": "C11b", "disorientation_deg": 60.05, "energy_J_m2": 1.623, "excess_volume_A": 0.39, "work_of_separation_J_m2": 3.45, "roomiest_hole_radius_A": 2.3, "roomiest_hole_radius_in_the_bulk_A": 1.73, "repeat_in_coincidence_cells": 1, "found_by": "A search of 1,605 trials on interatomic potentials, ranked by the learned PET-MAD, varied the grains' slide, the boundary's number of atoms and its repeat, at the crystal's composition. r²SCAN relaxed the lowest candidates, and this is the lowest of those that ended soundly, or the simplest that ties with it."}, "in_the_perfect_crystal": [{"form": "in place of Si", "r²SCAN": {"site_without_the_guest": {"neighbours": "9 Si at a mean 2.88 Å and 5 Mo at a mean 2.60 Å", "Voronoi_volume_A3": 13.4}, "guest_to_neighbours_A": {"Mo": [2.56, 2.56, 2.56, 2.56, 2.63], "Si": [2.59, 2.67, 2.67, 2.67, 2.67, 3.22, 3.22, 3.22, 3.22]}, "guest_Voronoi_volume_A3": 13.4, "largest_move_of_the_host_A": 0.05, "guest_Bader_charge_e": -0.76}}], "at_the_boundary": [{"form": "off its site, on the plane, with one Si site left empty 1.5 Å away", "such_places_per_nm2": 9.78, "r²SCAN": {"site_without_the_guest": {"neighbours": "4 Si at a mean 2.48 Å and 4 Mo at a mean 2.62 Å", "Voronoi_volume_A3": 13.9}, "guest_off_that_site_A": 1.53, "guest_to_neighbours_A": {"Si": [2.27], "Mo": [2.39, 2.39, 2.45, 2.45]}, "guest_Voronoi_volume_A3": 15.8, "largest_move_of_the_host_A": 1.67, "guest_Bader_charge_e": -1.01, "segregation_energy_eV": -0.78}}, {"form": "in place of Si, 1.3 Å from the plane (the roomiest site)", "such_places_per_nm2": 9.78, "r²SCAN": {"site_without_the_guest": {"neighbours": "5 Si at a mean 2.65 Å and 5 Mo at a mean 2.66 Å", "Voronoi_volume_A3": 14.5}, "guest_to_neighbours_A": {"Mo": [2.56, 2.59, 2.59, 2.66, 2.69], "Si": [2.6, 2.67, 2.67, 2.76, 2.78]}, "guest_Voronoi_volume_A3": 14.6, "largest_move_of_the_host_A": 0.05, "guest_Bader_charge_e": -0.81, "segregation_energy_eV": -0.14}}, {"form": "in place of Si, 2.8 Å from the plane", "such_places_per_nm2": 9.78, "r²SCAN": {"site_without_the_guest": {"neighbours": "9 Si at a mean 2.86 Å and 5 Mo at a mean 2.64 Å", "Voronoi_volume_A3": 13.7}, "guest_to_neighbours_A": {"Mo": [2.53, 2.53, 2.56, 2.63, 2.72], "Si": [2.61, 2.68, 2.7, 2.7, 2.8, 3.03, 3.03, 3.22, 3.22]}, "guest_Voronoi_volume_A3": 13.7, "largest_move_of_the_host_A": 0.05, "guest_Bader_charge_e": -0.75, "segregation_energy_eV": -0.1}}, {"form": "in place of Si, 3.6 Å from the plane (the tightest site)", "such_places_per_nm2": 9.78, "r²SCAN": {"site_without_the_guest": {"neighbours": "5 Si at a mean 2.57 Å and 5 Mo at a mean 2.60 Å", "Voronoi_volume_A3": 13.0}, "guest_to_neighbours_A": {"Si": [2.44, 2.56, 2.61, 2.69, 2.69], "Mo": [2.51, 2.54, 2.54, 2.58, 2.63]}, "guest_Voronoi_volume_A3": 12.9, "largest_move_of_the_host_A": 0.05, "guest_Bader_charge_e": -0.8, "segregation_energy_eV": -0.08}}], "lowest_form": {"segregation_energy_eV": {"r²SCAN": -0.78, "PBEsol": -0.72, "RPBE": -0.73}, "agreement": "The methods agree on the sign. In r²SCAN, PBEsol and RPBE the boundary binds the guest. They span 0.06 eV, or 8% of the largest."}, "cohesion": {"method": "The cell is parted at the weakest cut that was found for the clean boundary (others may be as weak) by 13 Å of vacuum, with a dipole correction, and relaxed. The change in the work of separation is the guest's energy on the faces less that in its lowest form at the boundary (Rice and Wang's measure), so a positive one strengthens it and a negative one embrittles it. This is ideal brittle parting, with no plasticity, and it matters only as far as the guest gathers there. r²SCAN relaxed 3 of the potential's forms on the faces.", "lab_check": "Too few measurements could be compared to pass or fail our changes to cohesion in conducting compounds. r²SCAN had the right sign for 0 of 2 guests that mechanical tests find to strengthen NiAl's boundaries, or for 2 of 2 with the guest left where the cut finds it. No other compound was checked.", "with_the_guest_in_its_lowest_form_on_or_just_under_either_face": {"form": "in place of Si, in the outermost plane of a face that ends in Si", "r²SCAN": {"site_without_the_guest": {"neighbours": "1 Si at a mean 2.34 Å and 3 Mo at a mean 2.57 Å"}, "guest_to_neighbours_A": {"Si": [2.25], "Mo": [2.43, 2.43, 2.72]}, "largest_move_of_the_host_A": 0.06, "guest_Bader_charge_e": -0.98, "change_in_work_function_eV": -0.05, "segregation_energy_eV": -1.37}, "change_in_work_of_separation_eV_per_guest": {"r²SCAN": -0.59, "PBEsol": -0.45, "RPBE": -0.53}, "at_this_coverage": {"r²SCAN": {"J_m2": -0.12, "percent_of_the_clean_work": -3.3}}, "agreement": "The methods agree on the sign. In r²SCAN, PBEsol and RPBE it lowers the work of separation of the boundary. They span 0.14 eV, or 24% of the largest."}, "with_the_guest_left_where_that_cut_finds_it": "the same form"}, "structure": {"about": "The lowest form at the boundary, relaxed in r²SCAN, in Å, from the guest outwards. The boundary is normal to z.", "cell": [[9.056, 0.0, 0.0], [4.528, 9.035, 0.0], [0.0, 0.0, 28.2]], "atoms": "P 0.00 0.00 0.00; Si 0.00 2.27 0.00; Mo 2.39 -0.06 0.00; Mo -2.39 -0.06 0.00; Mo 0.00 -1.18 -2.15; Mo 0.00 -1.18 2.15; Si -2.30 -2.24 1.36; Si -2.30 -2.24 -1.36; Si 2.30 -2.24 -1.36; Si 2.30 -2.24 1.36; Si -2.28 2.27 1.39; Si -2.28 2.27 -1.39; Si 2.28 2.27 1.39; Si 2.28 2.27 -1.39; Si -2.25 -0.02 2.73; Si -2.25 -0.02 -2.73; Si 2.25 -0.02 -2.73; Si 2.25 -0.02 2.73; Si 0.00 1.11 3.38; Si 0.00 1.11 -3.38; Si 0.00 -3.49 -1.13; Si 0.00 -3.49 1.13; Mo 0.00 3.39 2.17; Mo 0.00 3.39 -2.17; Si 4.53 1.03 -1.14; Si 4.53 1.03 1.14; Si 0.00 -1.14 -4.73; Si 0.00 -1.15 4.73; Si 0.00 -3.40 -3.54; Si 0.00 -3.40 3.54; Mo -2.29 -4.51 0.00; Mo -2.26 2.23 4.07; Mo -2.26 2.23 -4.07; Mo 2.26 2.23 -4.07; Mo 2.27 2.23 4.07; Mo -4.53 -1.17 2.20; Mo -4.53 -1.17 -2.20; Mo -2.26 -2.28 4.07; Mo -2.26 -2.28 -4.07; Mo 2.26 -2.28 -4.07; Mo 2.26 -2.28 4.07; Si -2.27 4.50 2.74; Si -2.27 4.50 -2.74; Si 2.27 4.50 2.74; Si 2.27 4.50 -2.74; Si 0.00 3.33 4.74; Si 0.00 3.33 -4.74; Si -4.53 -3.46 1.13; Si -4.53 -3.46 -1.13; Si -2.26 -0.01 5.39; Si -2.26 -0.01 -5.39; Si 2.26 -0.01 -5.39; Si 2.26 -0.01 5.39; Si 4.53 1.09 -3.56; Si 4.53 1.08 3.56; Mo 4.53 3.36 -2.20; Mo 4.53 3.36 2.20; Mo 0.00 1.10 6.05; Mo 0.00 1.10 -6.05; Si -4.53 -1.17 4.74; Si -4.53 -1.17 -4.74; Si -4.53 -3.42 3.55; Si -4.53 -3.42 -3.55; Mo 0.00 -3.42 -6.07; Mo 0.00 -3.42 6.07; Si 4.53 3.35 -4.73; Si 4.53 3.35 4.73; Si -2.26 4.50 5.40; Si -2.26 4.50 -5.40; Si 2.27 4.50 5.40; Si 2.27 4.50 -5.40; Si -2.26 2.22 6.69; Si -2.26 2.22 -6.69; Si 2.26 2.22 -6.69; Si 2.27 2.22 6.69; Si -2.26 -2.30 6.69; Si -2.26 -2.30 -6.69; Si 2.26 -2.30 -6.69; Si 2.26 -2.30 6.69; Si 0.00 -1.15 -7.38; Si 0.00 -1.15 7.38; Mo 4.53 1.10 -6.08; Mo 4.53 1.10 6.08; Si 0.00 3.37 7.39; Si 0.00 3.37 -7.39; Mo -6.76 -4.51 0.00; Mo -4.53 -3.42 6.07; Mo -4.53 -3.42 -6.07; Mo -2.26 -0.03 8.00; Mo -2.26 -0.03 -8.00; Mo 2.26 -0.03 -8.00; Mo 2.27 -0.03 8.00; Si 0.00 1.09 8.67; Si 0.00 1.09 -8.67; Si -4.53 -1.15 7.39; Si -4.53 -1.15 -7.39; Si 4.53 3.37 -7.39; Si 4.53 3.37 7.39; Si 0.00 -3.43 -8.68; Si 0.00 -3.43 8.68; Mo -2.26 4.49 8.00; Mo -2.26 4.49 -8.00; Mo 2.26 4.49 8.00; Mo 2.26 4.49 -8.00; Si 4.53 1.09 -8.68; Si 4.53 1.09 8.68; Si -2.26 2.24 9.35; Si -2.26 2.24 -9.35; Si 2.27 2.23 9.35; Si 2.27 2.24 -9.35; Si -2.26 -2.28 9.35; Si -2.26 -2.28 -9.35; Si 2.27 -2.28 -9.35; Si 2.27 -2.28 9.35; Mo 0.00 -1.16 -10.00; Mo 0.00 -1.16 10.00; Si -4.53 -3.43 8.68; Si -4.53 -3.43 -8.68; Mo 0.00 3.35 10.00; Mo 0.00 3.35 -10.00; Si -2.26 -0.03 10.54; Si -2.26 -0.03 -10.54; Si 2.26 -0.03 -10.54; Si 2.27 -0.03 10.54; Mo -4.53 -1.16 10.00; Mo -4.53 -1.16 -10.00; Si 0.00 1.09 11.35; Si 0.00 1.09 -11.35; Mo 4.53 3.36 -10.00; Mo 4.53 3.36 10.00; Si -2.26 4.49 10.54; Si -2.26 4.49 -10.54; Si 2.27 4.49 10.54; Si 2.27 4.49 -10.54; Si 0.00 -3.42 11.35; Si 0.00 -3.42 -11.35; Si 4.53 1.09 11.35; Si 4.53 1.09 -11.35; Mo -2.26 2.23 11.89; Mo -2.26 2.23 -11.89; Mo 2.27 2.23 -11.89; Mo 2.27 2.23 11.89; Mo -2.26 -2.29 11.89; Mo -2.26 -2.29 -11.89; Mo 2.27 -2.29 -11.89; Mo 2.27 -2.29 11.89; Si -4.53 -3.43 11.35; Si -4.53 -3.42 -11.35; Si 0.00 -1.25 -12.76; Si 0.00 -1.25 12.76; Si -2.26 0.03 -12.97; Si -2.26 0.03 12.97; Si 2.27 0.03 -12.97; Si 2.27 0.03 12.97; Si 0.00 3.27 -12.76; Si 0.00 3.27 12.76; Si -4.53 -1.25 -12.76; Si -4.53 -1.25 12.76; Si -2.26 -4.49 -12.97; Si -2.26 -4.49 12.97; Si 2.27 -4.49 -12.97; Si 2.27 -4.49 12.97; Si 4.53 3.27 -12.76; Si 4.53 3.27 12.76; Mo 0.00 1.05 -14.10; Mo 0.00 -3.47 -14.10; Mo 4.53 1.05 -14.10; Mo -4.53 -3.47 -14.10"}, "run_times": ["relaxations with the learned potential PET-MAD, which propose the guest's sites, 3 runs (81 to 168 atoms): 41 to 317 s each on 16 vCPUs (AMD EPYC, Intel Xeon).", "r²SCAN relaxation, 14 runs (81 to 168 atoms): 65 to 592 s each on 8 vCPUs (AMD EPYC).", "r²SCAN single point, with a search for lower electronic states, in the DFT code, 2 runs (81 atoms): 286 to 302 s each on 8 vCPUs (AMD EPYC).", "PBEsol stresses of the perfect crystal, for its lattice, in the DFT code (3 atoms): 20 s on 16 vCPUs (AMD EPYC).", "PBEsol single point, with a search for lower electronic states, in the DFT code, 2 runs (81 atoms): 107 to 132 s each on 8 vCPUs (AMD EPYC).", "RPBE stresses of the perfect crystal, for its lattice, in the DFT code (3 atoms): 19 s on 16 vCPUs (AMD EPYC).", "RPBE single point, with a search for lower electronic states, in the DFT code, 2 runs (81 atoms): 111 to 116 s each on 8 vCPUs (AMD EPYC).", "r²SCAN single point, with a search for lower electronic states, in the DFT code, 5 runs (168 atoms): 43 to 54 s each on one H200.", "PBEsol single point, with a search for lower electronic states, in the DFT code, 4 runs (168 atoms): 24 to 36 s each on one H200.", "RPBE single point, with a search for lower electronic states, in the DFT code, 2 runs (168 atoms): 24 s each on one H200.", "RPBE single point, with a search for lower electronic states, in the DFT code, 2 runs (168 atoms): 23 to 28 s each on one H100.", "r²SCAN single point, with a search for lower electronic states, in the DFT code, 2 runs (168 atoms): 58 to 76 s each on one H100."]}